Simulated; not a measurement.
{"formula": "HoPtSn", "space_group": "P-62m", "property": "orbital make-up of the electronic states", "method": {"name": "r²SCAN, with Löwdin's projections of the states", "program": "our DFT code", "known_error": "In our tests on 61 crystals, our DFT code and VASP agreed within 0.05 eV on a centre and 1 point on a share nine times in ten, but another choice of orbitals often changes a share by 10 to 60% of itself, and typically moves a centre by 0.1 eV, or by 0.3 for an early metal's d and 0.7 for a metal's p."}, "notes": ["Our DFT code projects the states on free atoms' orbitals, made orthogonal by Löwdin's method, and our own script averages over energy, so counts and shares are approximate.", "A shell's centre is the mean energy of the middle 80% of its filled states, over all its element's atoms, and its marks are the means around their 10% and 90% points. Its count includes its share of the bonds, so a formally empty shell has one too.", "Energies are from the Fermi level, and states are counted down to −12 eV, or −17 for Ho 5d, Sn 5s and Sn 5p. A shell may have gaps between its marks, so its centre is a mean and needn't be a level. Weight in a distant band can pull a mark far out, and the centre too.", "Densities of states are of both spins, and are converged to about 5%, except beside narrow peaks and in dips. Those at the Fermi level are averaged over about 0.1 eV, so beside a steep edge they take in its tail.", "The rest of the states lies in shells that aren't named, such as most elements' outer s, or in no orbital, as between the atoms. Most metals' empty p shells aren't projected on, so their neighbours' counts and shares take in part of that weight.", "The d shell of Ho is wide enough to take in part of the neighbours' states, so its weight in the filled states and at the Fermi level can be too high.", "These states are calculated without spin–orbit coupling, which would split Pt 5d and Sn 5p.", "The remaining notes are on the crystal's structure and ground state.", "Ho is calculated as trivalent, with its 4f electrons held in the core, so their moment and levels are left out. Its PAW file is pslibrary's, regenerated with an added f projector that was set by agreement with VASP.", "The ground state's values with spin–orbit coupling are our DFT code's without it, plus the changes that VASP finds in r²SCAN, since our DFT code can't add it with our PAW files that hold 4f electrons in the core."], "caution": "The crystal's structure or ground state is in some doubt; see the notes after the results.", "values": {"filled_shells": {"Ho 5d": {"electrons_per_atom": 2.1, "centre_eV": -2.93, "lower_mark_eV": -6.8, "upper_mark_eV": -0.5}, "Pt 5d": {"electrons_per_atom": 9.0, "centre_eV": -3.81, "lower_mark_eV": -5.0, "upper_mark_eV": -2.4}, "Sn 5s": {"electrons_per_atom": 1.3, "centre_eV": -8.13, "lower_mark_eV": -10.1, "upper_mark_eV": -3.1}, "Sn 5p": {"electrons_per_atom": 2.9, "centre_eV": -3.34, "lower_mark_eV": -6.3, "upper_mark_eV": -0.7}}, "states_at_the_fermi_level_per_eV_per_atom": 0.28, "mean_states_per_eV_per_atom_in_ranges_from_the_fermi_level": {"−1.5 to 0 eV": 0.47, "−0.3 to 0 eV": 0.29, "0 to 0.3 eV": 0.28, "0 to 1.5 eV": 0.41}, "shares_at_the_fermi_level_percent": {"Ho 5d": 40, "Sn 5p": 20, "Pt 5d": 17, "Sn 5s": 3, "the rest": 20}, "states_at_the_fermi_level_per_eV_per_atom_of_its_element": {"Ho 5d": 0.35, "Pt 5d": 0.14, "Sn 5s": 0.026, "Sn 5p": 0.17}}, "structure": {"cell": {"a": 7.451, "c": 3.988}, "sites": [["Ho", "3f", 0.4052, 0, 0], ["Pt", "1a", 0, 0, 0], ["Pt", "2d", "1/3", "2/3", 0.5], ["Sn", "3g", 0.7407, 0, 0.5]], "relaxed_in": "r²SCAN", "starting_structure": "a measured one from the Crystallography Open Database"}, "ground_state": {"method": "r²SCAN", "program": "our DFT code", "energy_above_hull_meV_per_atom": 0, "magnetic_order_without_4f_moments": "none"}, "notes_on_the_results": {"notes": ["Within 1.5 eV of the Fermi level the density of states, per eV and atom and averaged over about 0.1 eV, is highest (0.70) at −0.80 eV. It stays above half of that from −2.28 to −0.33 eV, which reaches beyond those 1.5 eV. Within 1.5 eV of the Fermi level it is lowest (0.25) at +0.45 eV.", "The remaining notes are on the crystal's structure and ground state.", "Learned potentials relaxed some other structures of this formula and put them higher, and DFT didn't calculate them, so one may still be lower."]}, "run_times": {"this_property": ["Our DFT code, r²SCAN single point with density of states (9 atoms, 324 k-points, 1,700-point k-mesh for the density of states): 30 s on 16 vCPUs (AMD EPYC)."]}}